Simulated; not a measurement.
{"formula": "Rb2AuF6", "space_group": "C2/m", "property": "orbital make-up of the electronic states", "method": {"name": "r²SCAN, with Löwdin's projections of the states", "program": "our DFT code", "known_error": "In our tests on 61 crystals, our DFT code and VASP agreed within 0.05 eV on a centre and 1 point on a share nine times in ten, but another choice of orbitals often changes a share by 10 to 60% of itself, and typically moves a centre by 0.1 eV, or by 0.3 for an early metal's d and 0.7 for a metal's p."}, "notes": ["Our DFT code projects the states on free atoms' orbitals, made orthogonal by Löwdin's method, and our own script averages over energy, so counts and shares are approximate.", "A shell's centre is the mean energy of the middle 80% of its filled states, over all its element's atoms, and its marks are the means around their 10% and 90% points. Its count includes its share of the bonds, so a formally empty shell has one too.", "What a shell has below the lowest energy that is counted, as in the 2s bands of N, O and F, is left out, so its count can be short.", "Energies are from the valence-band top, and states are counted down to −12 eV, or −17 for Rb 4p. A shell may have gaps between its marks, so its centre is a mean and needn't be a level. Weight in a distant band can pull a mark far out, and the centre too.", "The shares of the highest filled and the lowest empty state are means over any states that are degenerate with them. Those within 0.3 eV can differ, since a flatter band nearby can outweigh that state.", "The rest of the states lies in shells that aren't named, such as most elements' outer s, or in no orbital, as between the atoms. Most metals' empty p shells aren't projected on, so their neighbours' counts and shares take in part of that weight.", "These states are calculated without spin–orbit coupling, which would split Au 5d and Rb 4p.", "The remaining notes are on the crystal's structure and ground state.", "r²SCAN can choose the wrong magnetic order, or give one to a crystal that really has none."], "caution": "The crystal's structure or ground state is in some doubt; see the notes after the results.", "values": {"filled_shells": {"Rb 4p": {"electrons_per_atom": 6.0, "centre_eV": -8.31, "lower_mark_eV": -8.5, "upper_mark_eV": -7.8}, "Au 5d": {"electrons_per_atom": 8.3, "centre_eV": -4.85, "lower_mark_eV": -7.2, "upper_mark_eV": -1.3}, "F 2p": {"electrons_per_atom": 5.6, "centre_eV": -3.17, "lower_mark_eV": -6.0, "upper_mark_eV": -1.7}}, "shares_within_0.3_eV_of_the_valence_band_top_percent": {"F 2p": 58, "Au 5d": 39, "the rest": 3}, "shares_within_0.3_eV_of_the_conduction_band_bottom_percent": {"F 2p": 52, "Au 5d": 44, "the rest": 4}, "shares_of_the_highest_filled_state_percent": {"F 2p": 58, "Au 5d": 38, "the rest": 3}, "shares_of_the_lowest_empty_state_percent": {"F 2p": 50, "Au 5d": 45, "the rest": 5}}, "structure": {"cell": {"a": 10.746, "b": 5.869, "c": 4.772, "beta": 89.87}, "sites": [["Rb", "4i", 0.3278, 0, 0.7151], ["Au", "2a", 0, 0, 0], ["F", "4i", 0.1755, 0, 0.2217], ["F", "8j", 0.0735, 0.2396, 0.7728]], "relaxed_in": "r²SCAN", "starting_structure": "a calculated one from the Alexandria database"}, "ground_state": {"method": "r²SCAN", "program": "our DFT code", "energy_above_hull_meV_per_atom": 0, "magnetic_order": "antiferromagnetic"}, "notes_on_the_results": {"notes": ["The highest energy at which Rb 4p holds most of the states is −8.09 eV, and the next band begins 0.60 eV above that.", "The remaining notes are on the crystal's structure and ground state.", "Without a U, the gap in r²SCAN of a compound with moments on an open d shell can be several times too narrow."]}, "run_times": {"this_property": ["Our DFT code, r²SCAN single point with density of states (18 atoms, 90 k-points, 720-point k-mesh for the density of states, spin-polarised): 2.2 min on 16 vCPUs (Intel Xeon)."]}}